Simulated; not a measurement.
{"formula": "Nb6RhPt5", "space_group": "Immm", "property": "electric field gradients and quadrupole couplings", "method": {"name": "r²SCAN", "program": "dft", "known_error": "These runs use's own PAW data, which differ from the ground state's."}, "notes": ["The gradients are for atoms at rest. Vzz is the tensor's principal value of largest size. A coupling is the size of eQVzz/h, for the isotope's tabulated quadrupole moment Q (Stone, IAEA, INDC(NDS)-0833, 2021). A site's number counts its element's sites in the structure's order.", "Spin–orbit coupling is left out, which can move the gradients at and beside Pt. In our tests it moved some heavy elements' by next to nothing, and Bi's in Bi₂Se₃ by over half."], "caution": "Some of these results are doubtful; see the notes after them.", "structure": {"cell": {"a": 3.969, "b": 8.15, "c": 11.906}, "sites": [["Nb", "4g", 0, 0.2462, 0], ["Nb", "8l", 0, 0.2519, 0.3342], ["Rh", "2b", 0, 0.5, 0.5], ["Pt", "2c", 0.5, 0.5, 0], ["Pt", "4i", 0, 0, 0.1673], ["Pt", "4j", 0.5, 0, 0.3341]], "relaxed_in": "r²SCAN", "starting_structure": "a calculated one from the Alexandria database"}, "values": {"sites": {"Nb1": {"Vzz_1e21_V_per_m2": 0.59, "asymmetry": 0.32, "isotope": "93Nb", "quadrupole_coupling_size_MHz": 4.56, "highest_NQR_line_MHz": 0.754}, "Nb2": {"Vzz_1e21_V_per_m2": 0.5, "asymmetry": 0.7, "isotope": "93Nb", "quadrupole_coupling_size_MHz": 3.86, "highest_NQR_line_MHz": 0.617}, "Rh": {"Vzz_1e21_V_per_m2": -2.9, "asymmetry": 0.05}, "Pt1": {"Vzz_1e21_V_per_m2": -12.7, "asymmetry": 0.03, "Vzz_axis": "along b"}, "Pt2": {"Vzz_1e21_V_per_m2": -9.67, "asymmetry": 0.01, "Vzz_axis": "along b"}, "Pt3": {"Vzz_1e21_V_per_m2": -12.6, "asymmetry": 0.0, "Vzz_axis": "along b"}}}, "ground_state": {"method": "r²SCAN", "program": "dft", "energy_above_hull_meV_per_atom": 0, "magnetic_order": "none"}, "notes_on_the_results": {"notes": ["At Pt1, a coarser mesh of k-points changes the gradient by 7%.", "At Pt2, a coarser mesh of k-points changes the gradient by 9%.", "At Pt3, a coarser mesh of k-points changes the gradient by 7%.", "By Löwdin's projections in the DFT code, Pt1's d orbitals hold 8.82 electrons, and dxy + dx²−y² − (dxz + dyz)/2 − dz² is +0.01, with z along the axis of Vzz; Pt2's d orbitals hold 8.80 electrons, and dxy + dx²−y² − (dxz + dyz)/2 − dz² is +0.02, with z along the axis of Vzz; Pt3's d orbitals hold 8.82 electrons, and dxy + dx²−y² − (dxz + dyz)/2 − dz² is +0.01, with z along the axis of Vzz. These counts move charge from anions to cations, so they compare only between sites with like neighbours, and to about 0.03 electron. A positive imbalance makes Vzz more positive, but uneven p orbitals, which aren't counted, often outweigh it.", "The gradient at Pt1, Pt2 and Pt3 is what is left of large parts that cancel.", "At Nb1, Nb2 and Rh, a coarser mesh of k-points may change the gradient by up to a quarter, or by 0.04 × 10²¹ V/m² where it is small.", "We haven't compared a gradient at Pt1, Pt2 and Pt3 with measurement, so the known error doesn't cover it."]}, "run_times": {"this_property": ["r²SCAN single point with electric field gradients (12 atoms, 1,080 k-points): 84 s on 4 vCPUs (Intel Xeon).", "r²SCAN single point with electric field gradients on a coarser k-mesh as a check (12 atoms, 432 k-points): 58 s on 4 vCPUs (Intel Xeon).", "r²SCAN single point (12 atoms, 432 k-points): 34 s on 4 vCPUs (AMD EPYC).", "Together these used 12 vCPU-minutes."]}}